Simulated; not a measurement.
{"material": "amorphous SiO₂/largely crystalline HfO₂ with an oxide layer of Mg, at 3.6×10¹⁴ cations/cm²", "family": "thinner and thicker dipole layers between amorphous silica and largely crystalline hafnia", "design": {"dopant": "Mg", "codopant": null, "share": 50, "cations": 4}, "added_cations_1e14_per_cm2": {"Mg": 3.63}, "method": "Learned potentials made this structure. NEP89 quenched the two films, and PET-MAD relaxed them, and then, with every mass set to 25 u, melted the middle of the stack at 5000 K, held it at 3200 K for 4.5 ps, cooled it to 1400 K in 9 ps and then to 100 K, and relaxed it. r²SCAN at 500 eV (PAW, Γ point, dipole correction) then relaxed it for up to 12 steps, towards 0.12 eV/Å. Atoms tagged 0 stayed where the potentials put them, and those tagged 2 moved as one body. The undoped stacks' and crystalline oxides' values were calculated beforehand in the DFT code, with the same PAW files. A threshold shift is the vacuum step of a blank, which is the same stack with a layer of HfO₂, less this stack's. The blank's layer has as many cations as this one. What HSE06 adds to the blank is taken from a blank with eight. No cell was tested for whether bonds still join the silica to the hafnia.", "check_against_measurements": "At this dose the method failed its check. With La, Al and Y, mean shifts from the blank were 0.165 V off, where predicting no shift gives 0.166, though the three came out in the measured order. From the stack with no layer, which wasn't the check's zero, they were 0.05 V off. The measured values were interpolated or scaled from other doses, and the other elements and quantities are unchecked at this one. Measured with Mg alone, in other stacks: −0.2 V (Ritzenthaler et al., ICICDT 2015) and −0.5 V (Sato et al., VLSI Symposium 2008), both at unknown doses.", "limits": "There is no silicon channel, gate metal or fixed charge, and the layer was put at the interface by hand. The potentials have no explicit long-range electrostatics. PET-MAD's energies favour large dipoles more than r²SCAN's do, so it probably exaggerates differences between layers. The slab's free faces can set its gap. The melt's height is fixed by an assumed volume for each oxide, which the added thickness mostly repeats.", "note": "This is one small glass. Its step scatters from glass to glass by 0.6 to 1.2 V, depending on the layer, so only the mean of many is a prediction. A state's shares are as the DFT code divides it among the atoms, and another division would give other shares.", "zero_of_the_shifts": "The blank only adds HfO₂ to HfO₂, which should shift nothing, yet its vacuum step lies 0.21 ± 0.05 V from that of the stack with no layer, for an unknown cause. So the zero of these shifts is unsure by about that much, and those from the blank were mostly more negative than the measured ones.", "threshold_shift_of_all_cells_V": {"mean": -0.235, "standard_error": 0.078, "cells": 127, "mean_from_the_stack_with_no_layer": -0.021}, "r2SCAN": {"vacuum_step_hafnia_less_silica_eV": -1.655, "slab_gap_eV": 4.267, "highest_filled_state_shares": {"O": 0.94, "Si": 0.04, "Hf": 0.0, "Mg": 0.02}, "lowest_empty_state_shares": {"O": 0.4, "Si": 0.0, "Hf": 0.6, "Mg": 0.0}, "threshold_shift_V": 0.426, "largest_force_left_eV_per_angstrom": 0.12, "dopants": {"Mg": {"effective_coordination_number": 4.05, "oxygen_bond_angstrom": 2.015, "share_of_its_oxygens_on_Si": 0.57, "share_of_its_oxygens_on_Hf": 0.57}}, "Si_O_Si_bridges": 41, "oxygens_on_one_Si": 14, "O_O_bonds": 0}, "structure_from_the_learned_potentials": {"cell_angstrom": [10.5, 10.5, 27.0], "elements": "O Si Si O O O Si O O O O Si O Si Si O Si Si O O O Si Si O O O O O O O O O Si O O O Si Si O O O Si O O O O Si O Si O Si O O O O Si O O Si Si O O Si Si O O Si O Si O O O Hf O O Hf O O Hf O O O Hf Hf Hf O O Hf O O Hf O O Hf O O O Hf O O O O O O Hf Hf O O O O O O O O O O O Hf Hf O O O O O O Hf Hf O O Hf O O Hf Hf Hf O O O O Hf O Hf Hf Hf O O O Mg Mg O Mg Mg", "tags": "11011110011110101111101110110111100101000000001100000110011111001001000012212211222112212211122211111112211121121222122111212212221122222111122111111111", "positions_angstrom": [[1.172, 2.52, 9.792], [1.576, 7.978, 9.317], [0.545, 3.571, 8.73], [10.167, 2.383, 12.204], [10.469, 4.682, 9.766], [7.343, 3.003, 11.902], [5.043, 5.502, 14.25], [4.433, 6.752, 5.143], [5.133, 9.379, 5.639], [10.022, 10.133, 10.58], [4.852, 5.465, 9.379], [9.895, 6.037, 10.47], [9.112, 0.096, 13.379], [8.955, 9.348, 6.779], [4.792, 0.303, 12.204], [5.259, 4.156, 5.199], [8.931, 9.692, 14.717], [0.975, 9.908, 11.33], [1.995, 9.196, 10.288], [6.088, 1.842, 9.792], [7.642, 8.764, 14.803], [8.358, 6.497, 8.033], [3.464, 2.863, 13.146], [5.238, 5.488, 15.932], [6.455, 5.435, 13.555], [4.256, 7.725, 7.58], [8.633, 6.566, 9.591], [9.435, 5.746, 11.945], [6.817, 6.023, 7.957], [2.186, 3.283, 12.229], [1.006, 9.337, 12.84], [6.155, 0.226, 13.075], [5.912, 0.282, 9.404], [9.848, 2.943, 7.755], [9.446, 10.3, 7.993], [0.414, 1.499, 14.562], [4.066, 5.213, 5.577], [1.118, 2.351, 11.431], [5.896, 3.523, 7.609], [5.955, 1.586, 5.684], [10.474, 4.151, 5.466], [6.244, 3.152, 6.063], [1.408, 8.662, 7.816], [2.59, 8.597, 5.576], [10.284, 9.016, 5.854], [8.441, 7.936, 7.353], [7.377, 2.647, 10.347], [8.662, 1.75, 9.863], [6.064, 0.06, 6.297], [7.864, 3.404, 5.877], [1.165, 8.214, 6.283], [2.559, 4.74, 5.129], [1.379, 4.453, 7.632], [7.376, 10.042, 9.57], [1.697, 0.857, 11.648], [1.242, 4.994, 6.081], [0.971, 6.608, 6.112], [2.603, 6.728, 9.236], [9.598, 1.657, 13.57], [8.906, 0.166, 9.505], [4.915, 10.286, 10.634], [7.237, 4.141, 9.7], [9.262, 3.897, 6.541], [3.867, 6.323, 8.37], [3.752, 9.961, 13.169], [5.434, 0.229, 7.797], [4.122, 8.143, 5.982], [0.388, 7.296, 10.16], [6.134, 4.733, 8.67], [9.126, 5.378, 7.183], [7.634, 10.082, 6.14], [3.843, 5.244, 7.176], [4.01, 2.012, 16.354], [5.636, 7.637, 20.054], [5.635, 10.36, 19.861], [0.605, 2.264, 16.564], [9.136, 7.637, 20.053], [7.388, 5.151, 21.815], [0.448, 7.39, 16.432], [3.879, 0.898, 18.18], [9.138, 10.36, 19.861], [0.385, 2.71, 21.865], [9.136, 3.858, 21.442], [9.188, 4.9, 17.713], [5.593, 9.766, 17.742], [3.885, 5.151, 21.816], [9.134, 2.386, 20.053], [3.828, 7.288, 16.252], [3.885, 7.959, 21.868], [7.385, 2.709, 21.871], [9.091, 10.068, 17.858], [3.179, 1.788, 14.34], [7.334, 3.702, 17.673], [9.137, 9.107, 21.444], [0.386, 7.959, 21.867], [0.386, 10.402, 21.818], [0.501, 3.782, 18.029], [2.276, 4.749, 17.748], [5.603, 8.224, 16.285], [3.924, 6.168, 18.14], [7.346, 6.185, 18.156], [5.275, 0.273, 16.076], [7.534, 8.906, 17.817], [0.385, 5.152, 21.816], [2.136, 3.857, 21.442], [7.607, 2.182, 16.328], [4.153, 3.558, 17.782], [4.543, 1.98, 12.247], [7.386, 10.4, 21.818], [0.376, 8.924, 17.792], [4.137, 4.196, 13.756], [9.137, 5.111, 19.858], [2.268, 3.298, 16.281], [2.136, 10.36, 19.861], [5.636, 5.111, 19.86], [5.636, 2.386, 20.055], [0.325, 0.997, 18.154], [5.636, 3.858, 21.442], [7.385, 6.522, 20.342], [9.228, 6.345, 16.25], [5.842, 2.647, 15.489], [0.369, 6.285, 18.226], [2.136, 2.385, 20.053], [3.783, 8.782, 17.932], [3.886, 2.71, 21.868], [3.885, 1.271, 20.344], [5.701, 4.868, 17.789], [7.386, 7.959, 21.87], [2.135, 5.111, 19.859], [2.136, 9.107, 21.443], [9.341, 3.259, 16.349], [2.04, 6.116, 16.245], [0.385, 6.521, 20.341], [5.637, 9.107, 21.444], [0.384, 1.271, 20.343], [2.135, 7.637, 20.051], [3.886, 10.401, 21.819], [2.16, 0.714, 16.256], [4.183, 6.889, 14.264], [2.198, 9.966, 17.793], [2.343, 8.735, 15.727], [7.385, 1.271, 20.344], [3.885, 6.522, 20.342], [2.072, 10.289, 14.249], [8.289, 2.36, 14.247], [7.454, 1.011, 18.109], [10.222, 8.856, 15.188], [7.856, 4.854, 12.45], [6.461, 2.182, 13.433], [8.799, 0.364, 15.984], [7.46, 7.441, 16.415], [5.804, 9.449, 14.573]]}, "structure_after_r2SCAN": {"cell_angstrom": [10.5, 10.5, 27.0], "elements": "O Si Si O O O Si O O O O Si O Si Si O Si Si O O O Si Si O O O O O O O O O Si O O O Si Si O O O Si O O O O Si O Si O Si O O O O Si O O Si Si O O Si Si O O Si O Si O O O Hf O O Hf O O Hf O O O Hf Hf Hf O O Hf O O Hf O O Hf O O O Hf O O O O O O Hf Hf O O O O O O O O O O O Hf Hf O O O O O O Hf Hf O O Hf O O Hf Hf Hf O O O O Hf O Hf Hf Hf O O O Mg Mg O Mg Mg", "tags": "11011110011110101111101110110111100101000000001100000110011111001001000012212211222112212211122211111112211121121222122111212212221122222111122111111111", "positions_angstrom": [[1.163, 2.443, 9.727], [1.604, 7.983, 9.295], [0.545, 3.571, 8.73], [10.134, 2.377, 12.084], [10.532, 4.671, 9.8], [7.349, 3.041, 11.824], [5.12, 5.469, 13.96], [4.433, 6.752, 5.143], [5.133, 9.379, 5.639], [10.027, 10.09, 10.526], [4.854, 5.46, 9.383], [9.954, 6.049, 10.466], [9.149, -0.027, 13.101], [8.955, 9.348, 6.779], [4.803, 0.272, 12.0], [5.259, 4.156, 5.199], [8.883, 9.543, 14.408], [0.954, 9.829, 11.27], [2.037, 9.22, 10.236], [6.123, 1.802, 9.768], [7.643, 8.563, 14.308], [8.358, 6.497, 8.033], [3.51, 2.837, 12.876], [5.154, 5.374, 15.632], [6.624, 5.467, 13.496], [4.256, 7.725, 7.58], [8.676, 6.53, 9.586], [9.544, 5.777, 11.956], [6.817, 6.023, 7.957], [2.163, 3.278, 12.091], [1.005, 9.177, 12.742], [6.175, 0.263, 12.844], [5.942, 0.25, 9.354], [9.848, 2.943, 7.755], [9.446, 10.3, 7.993], [0.412, 1.345, 14.333], [4.066, 5.213, 5.577], [1.096, 2.306, 11.356], [5.896, 3.523, 7.609], [5.955, 1.586, 5.684], [10.474, 4.151, 5.466], [6.244, 3.152, 6.063], [1.408, 8.662, 7.816], [2.59, 8.597, 5.576], [10.284, 9.016, 5.854], [8.441, 7.936, 7.353], [7.4, 2.639, 10.284], [8.684, 1.73, 9.835], [6.064, 0.06, 6.297], [7.864, 3.404, 5.877], [1.165, 8.214, 6.283], [2.559, 4.74, 5.129], [1.379, 4.453, 7.632], [7.393, 10.009, 9.55], [1.633, 0.794, 11.7], [1.242, 4.994, 6.081], [0.971, 6.608, 6.112], [2.604, 6.716, 9.237], [9.574, 1.531, 13.377], [8.906, 0.147, 9.486], [4.898, 10.186, 10.476], [7.284, 4.124, 9.63], [9.262, 3.897, 6.541], [3.867, 6.323, 8.37], [3.819, 9.888, 12.98], [5.434, 0.229, 7.797], [4.122, 8.143, 5.982], [0.409, 7.331, 10.15], [6.134, 4.733, 8.67], [9.126, 5.378, 7.183], [7.634, 10.082, 6.14], [3.843, 5.244, 7.176], [4.061, 1.904, 16.099], [5.718, 7.386, 19.681], [5.716, 10.109, 19.488], [0.666, 2.118, 16.296], [9.217, 7.386, 19.68], [7.469, 4.9, 21.442], [0.503, 7.185, 16.11], [3.955, 0.706, 17.826], [9.22, 10.109, 19.488], [0.466, 2.459, 21.492], [9.217, 3.607, 21.069], [9.216, 4.666, 17.361], [5.786, 9.591, 17.382], [3.966, 4.9, 21.443], [9.215, 2.135, 19.68], [3.888, 7.174, 15.939], [3.966, 7.708, 21.494], [7.467, 2.458, 21.498], [9.242, 9.78, 17.45], [3.272, 1.762, 14.074], [7.378, 3.451, 17.45], [9.218, 8.856, 21.071], [0.468, 7.708, 21.494], [0.468, 10.15, 21.445], [0.562, 3.585, 17.719], [2.317, 4.62, 17.392], [5.683, 8.106, 15.895], [3.984, 5.998, 17.805], [7.4, 5.95, 17.747], [5.562, 0.244, 15.784], [7.68, 8.634, 17.395], [0.466, 4.9, 21.443], [2.218, 3.606, 21.069], [7.56, 1.946, 16.081], [4.171, 3.388, 17.519], [4.478, 1.914, 11.92], [7.467, 10.149, 21.445], [0.515, 8.657, 17.552], [4.328, 4.141, 13.348], [9.219, 4.86, 19.485], [2.317, 3.177, 15.954], [2.218, 10.109, 19.488], [5.718, 4.86, 19.486], [5.718, 2.135, 19.682], [0.389, 0.751, 17.778], [5.718, 3.606, 21.069], [7.467, 6.271, 19.969], [9.308, 6.097, 15.88], [5.841, 2.681, 15.287], [0.465, 6.042, 17.847], [2.218, 2.134, 19.68], [3.919, 8.624, 17.565], [3.967, 2.459, 21.495], [3.967, 1.02, 19.971], [5.76, 4.647, 17.42], [7.468, 7.708, 21.496], [2.216, 4.86, 19.486], [2.217, 8.856, 21.07], [9.348, 3.004, 16.101], [2.122, 5.985, 15.876], [0.466, 6.27, 19.968], [5.718, 8.856, 21.071], [0.466, 1.02, 19.97], [2.217, 7.386, 19.678], [3.967, 10.15, 21.446], [2.255, 0.602, 15.945], [4.262, 6.844, 13.918], [2.303, 9.756, 17.427], [2.352, 8.627, 15.443], [7.466, 1.02, 19.971], [3.967, 6.271, 19.968], [2.119, 10.275, 13.985], [8.255, 2.189, 14.051], [7.492, 0.716, 17.814], [10.098, 8.756, 15.136], [7.984, 4.834, 12.383], [6.416, 2.198, 13.274], [8.679, 0.174, 15.66], [7.524, 7.211, 15.91], [5.831, 9.335, 14.22]]}, "run_times": ["melt and quench of 2 cells with the learned potential PET-MAD, 64 runs (152 atoms): 2,771 to 5,399 s each on 4 vCPUs (AMD EPYC, Intel Xeon).", "r²SCAN relaxation, 128 runs (152 atoms): 72 to 537 s each on 16 vCPUs (AMD EPYC, Intel Xeon).", "HSE06 single point, 4 runs (152 atoms): 340 to 747 s each on 16 vCPUs (AMD EPYC, Intel Xeon)."]}